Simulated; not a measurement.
{"title": "Ligand exchange on a hydrogen-ended face, on Si(100)-(2×1), with one H on each dimer atom: SnBr₄ binds at Si–H and loses Br as HBr", "sort": "ligand exchange on a hydrogen-ended face", "process": "Steps of this sort occur in a precursor's half-cycle of atomic layer deposition. These molecules and this surface are one of many combinations that were calculated for comparison, and need not be a working process.", "equation": "Si–H* + SnBr₄ → Si–SnBr₃* + HBr", "notation": "A star marks what is bound to the surface.", "surface": "Si(100)-(2×1), with one H on each dimer atom", "molecules": ["SnBr₄, tin tetrabromide", "HBr, hydrogen bromide"], "series": [{"series": "on several surfaces: SnBr₄ binds at X–H and loses Br as HBr", "what_changes": "the surface", "here": "Si(100)-(2×1), with one H on each dimer atom"}, {"series": "on Si(100)-(2×1), with one H on each dimer atom: MBr₄ binds at Si–H and loses Br as HBr", "what_changes": "the central atom M", "here": "Sn"}, {"series": "on Si(100)-(2×1), with one H on each dimer atom: SnL₄ binds at Si–H and loses L as HL", "what_changes": "the ligand L", "here": "Br"}], "method": {"slab": "The slab was cut from the bulk crystal, with 7 atomic layers and an H-capped back. The lowest 2 layers and their H are held. The cell has r²SCAN+rVV10's own lattice constants. This is the flat monohydride, whereas a wafer that was last cleaned in HF is rougher and richer in H. For this record DFT relaxed all but the 32 held atoms of the slab's 80 (Si₅₆H₂₄), in a periodic cell of 10.87 by 10.87 Å at 90° (1.18 nm²) that is 27.5 Å high. Any DFT that went into making the slab beforehand, as for its lattice constants, was done in our DFT code, another plane-wave PAW code.", "dft": "Plane-wave PAW DFT in VASP 6.6.1, with a cutoff of 500 eV, a 2×2 mesh of k-points shifted from Γ by 0.5 and 0.5 of a step, Gaussian smearing of 0.01 eV and a dipole correction. Each gas is one molecule in a box, at the same cutoff. The PAW datasets are VASP's Br_GW, H_GW, Si and Sn_d, whose projectors are applied in real space on slabs. Structures were converged on r²SCAN+rVV10's own forces, to 0.03 eV/Å unless a doubt says otherwise, by our optimiser, in which a learned potential only chooses the next point. Each energy is then a single point from a fresh start, with its total moment held at a whole number. Where a closed shell on a slab had orbitals that polarise easily, or a narrow gap, a start with opposed moments was tried too, and a triplet if that won, if the gap was narrow or, in r²SCAN+rVV10, if one atom had filled and empty levels close together. A molecule with a small gap was tried at other total moments. Other methods began from r²SCAN+rVV10's moments, and on a slab kept an open shell's total. The lowest state is given, and that search can miss a lower one. The values in HSE06-D3(BJ), rev-vdW-DF2 and RPBE are such single points on r²SCAN+rVV10's structures, and not those methods' own minima or saddles. RPBE has no dispersion term, so can put a state that dispersion binds, as it does a large adsorbed molecule, far too high. Short launches in RPBE start each run, seed its spins, and print the charges of r²SCAN+rVV10's orbitals, which they then hold still. Their energies and forces, of which VASP can warn, aren't used.", "search": "Paths were searched with the potential PET-MAD (PET-MAD-S 1.6, learned from r²SCAN without spin), with D3(BJ) added. From 2 choices of reacting atoms it relaxed 291 poses with the bonds half made, tried to climb from 9 of them to saddles, and drove the bonds from 30 other starts, and found 28 paths, repeats included. A second learned potential made 72 further searches for saddles and relaxed 200 poses of the adsorbed gas. 2 of the lowest paths were then tried in DFT. The record gives one that runs downhill from the gas if there is one, and otherwise the lowest, preferring those without side reactions. Each saddle has a negative curvature in DFT, and was followed down on both sides. A lower path, or another reaction altogether, may exist. Any barrier between the gas and the path's start wasn't searched for in DFT.", "zero_point_terms": "They are harmonic, from the vibrations of 11 atoms at and around the reacting bonds, with all the others held. Each is for r²SCAN+rVV10's own states, and needn't suit a method whose value is between others. DFT's are from central differences of 0.03 Å, which soften the turning of an X–H, so that a free H₂'s or HF's reads up to about 200i cm⁻¹. "}, "known_errors": ["This sort of step hasn't been checked against measurements. Where 17 of our saddles' energies from the gas were set against experiments, mostly for small molecules on silicon and metals, r²SCAN+rVV10 was off by 0.38 eV on average (70% of their mean size), and too low in 16. On the same structures the error was 0.30 eV (55%) in rev-vdW-DF2, 0.28 eV (51%) in RPBE. These checks, and any counts of repeated searches, are from calculations in our DFT code, another code. On our DFT code's structures for 81 cases, VASP's barriers and energies differed from that code's by a mean 0.016 eV in r²SCAN+rVV10 (1.4% of their mean size), by 0.009 eV or less in HSE06-D3(BJ) and RPBE (under 1%), and by 0.031 eV in rev-vdW-DF2 (3%). In the 38 quickest of 64 cases that were repeated whole, r²SCAN+rVV10's values differed by a median 0.013 eV (1%). But three of those searches ended with another path or site, and had values up to fourfold, or 1.5 eV, apart.", "In 97 random steps of this kind, searched with one potential, a second search with twice the tries found a path more than 0.1 eV lower, or one with no barrier, in 16, where barriers averaged 0.9 eV. Three slower ones hadn't ended, and neither search can find a mechanism that wasn't among its routes.", "In our DFT code, a finer k-mesh moved barriers and reaction energies by under 0.01 eV on average (under 1%), and by 0.17 eV at most.", "Energies are electronic ones, extrapolated to no smearing, with no zero-point, thermal or entropy terms and no spin–orbit coupling. They hold for this slab and coverage, and the slab's size wasn't varied for this case."], "doubts": ["Some of these results are doubtful; see the notes after them."], "reacting_bonds": {"site_and_mechanism": "at a SiH bonded to three Si, with that group's own hydrogen", "bonds_to_form": ["H79–Br83", "Sn81–Si55"], "bonds_to_break": ["Si55–H79"], "bonds_free_to_break_or_stay": ["Sn81–Br83"]}, "outcome": "One saddle was found on the path.", "values": [{"quantity": "barrier", "definition": "The energy of the saddle less that of the path's start.", "eV": null}, {"quantity": "saddle's energy from the gas", "definition": "The energy of the saddle less that of the reactants apart. It's negative where the saddle lies below the gas's level.", "eV": null}, {"quantity": "reverse barrier", "definition": "The energy of the saddle less that of the path's end.", "eV": null}, {"quantity": "largest rise", "definition": "Each method's own largest rise from one state to a later one, between the reactants and the products, among the states that it calculated. In r²SCAN+rVV10 it's from the path's start to the saddle.", "eV": null}, {"quantity": "adsorption energy", "definition": "The energy of the path's start less that of the reactants apart. It's negative where the gas binds, before it reacts. Only places near the reacting sites were searched.", "eV": {"r²SCAN+rVV10": -0.42, "HSE06-D3(BJ)": -0.67, "rev-vdW-DF2": -0.46, "RPBE": 0.35}, "agreement": "The slab's 3 methods with dispersion agree on the sign, and span 0.25 eV, or 60% of r²SCAN+rVV10's value. RPBE, without dispersion, has the opposite sign to r²SCAN+rVV10.", "zero_point_term_to_add_eV": {"r²SCAN+rVV10": 0.01}}, {"quantity": "reaction energy", "definition": "The energy of the products apart less that of the reactants apart. It's negative where the step releases energy. The surface after was relaxed from this path's end, and may not be in its lowest form.", "eV": {"r²SCAN+rVV10": -0.13, "HSE06-D3(BJ)": -0.49, "rev-vdW-DF2": -0.24, "RPBE": 0.51}, "agreement": "The slab's 3 methods with dispersion agree on the sign, and span 0.36 eV, or 277% of r²SCAN+rVV10's value. RPBE, without dispersion, has the opposite sign to r²SCAN+rVV10.", "zero_point_term_to_add_eV": {"r²SCAN+rVV10": -0.05}}, {"quantity": "reaction energy before anything leaves", "definition": "The energy of the path's end less that of the reactants apart.", "eV": {"r²SCAN+rVV10": -0.37, "HSE06-D3(BJ)": -0.77, "rev-vdW-DF2": -0.49, "RPBE": 0.68}, "agreement": "The slab's 3 methods with dispersion agree on the sign, and span 0.40 eV, or 108% of r²SCAN+rVV10's value. RPBE, without dispersion, has the opposite sign to r²SCAN+rVV10.", "zero_point_term_to_add_eV": {"r²SCAN+rVV10": -0.02}}, {"quantity": "desorption energy of what leaves", "definition": "The energy of the products apart less that of the path's end. It includes the surface's relaxation afterwards, and no barrier to it was searched for.", "eV": {"r²SCAN+rVV10": 0.24, "HSE06-D3(BJ)": 0.28, "rev-vdW-DF2": 0.25, "RPBE": -0.17}, "agreement": "The slab's 3 methods with dispersion agree on the sign, and span 0.04 eV, or 17% of r²SCAN+rVV10's value. RPBE, without dispersion, has the opposite sign to r²SCAN+rVV10.", "zero_point_term_to_add_eV": {"r²SCAN+rVV10": -0.03}}], "notes": ["A separate search over sites and conformers found no product of this equation alone that lies more than 0.05 eV below this path's.", "No rate is given, since the barrier or the vibrations that were calculated don't support one.", "HSE06-D3(BJ)'s exact exchange is on VASP's coarser grid (PRECFOCK = Fast). "], "states": {"about": "All of these are r²SCAN+rVV10's, unless a key names another method. An atom's number is its place in the cell, and a bonded neighbour is any atom within about 1.3 times the sum of the covalent radii, which at a saddle can be a mere contact. Energies count from the surface before the step, with any arriving gas far away. An imaginary wavenumber is from DFT's curvature along a direction that the optimiser's model gave, so its size is roughly a lower limit. Stiff vibrations are the harmonic ones above 1300 cm⁻¹, of the atoms around the reacting bonds alone. A slab's gap and edges are those of the whole thin slab at its k-points, surface states and underside included, so they aren't the material's own. Those points omit Γ, so they can overstate even the slab's gap, and serve only to compare states. Where a molecule has no bound empty level, its LUMO is a state of its box. The dipole is the whole cell's, and is positive where its positive end is on top. Bader's charges are left out where their basins were doubtful, and on a slab with covalent bonds between like atoms, where their signs can mislead. Hirshfeld's are on another scale, and are usually several times smaller. ", "in_order": [{"state": "the surface before the step", "is": "a minimum", "lengths_Å": {"Si55–H79": 1.49}, "stiff_vibrations_per_cm": [2153, 2159], "bonded_neighbours_Å": {"Si55": "H79 1.49, Si47 2.35, Si42 2.36, Si54 2.41", "H79": "Si55 1.49"}, "hirshfeld_charges_e": {"Si55": 0.07, "H79": -0.07}, "gap_eV": {"r²SCAN+rVV10": 1.69, "HSE06-D3(BJ)": 2.12}, "band_edges_from_the_vacuum_eV": {"r²SCAN+rVV10": {"highest_filled": -5.25, "lowest_empty": -3.56}, "HSE06-D3(BJ)": {"highest_filled": -5.5, "lowest_empty": -3.38}}, "dipole_e_Å": 0.04}, {"state": "the arriving gas", "is": "a molecule of SnBr₄", "lengths_Å": {"Sn81–Br83": 2.45}, "bonded_neighbours_Å": {"Sn81": "Br83 2.45, Br82 2.45, Br84 2.45, Br85 2.45", "Br83": "Sn81 2.45"}, "hirshfeld_charges_e": {"Sn81": 0.45, "Br83": -0.11}, "homo_lumo_gap_eV": {"r²SCAN+rVV10": 3.81, "HSE06-D3(BJ)": 4.63}}, {"state": "the path's start", "is": "a minimum", "energy_eV": -0.42, "lengths_Å": {"H79–Br83": 3.09, "Sn81–Si55": 4.42, "Si55–H79": 1.49, "Sn81–Br83": 2.46}, "stiff_vibrations_per_cm": [2154, 2187], "bonded_neighbours_Å": {"Si55": "H79 1.49, Si47 2.35, Si42 2.35, Si54 2.40", "H79": "Si55 1.49", "Sn81": "Br85 2.45, Br83 2.46, Br82 2.46, Br84 2.46", "Br83": "Sn81 2.46"}, "hirshfeld_charges_e": {"Si55": 0.06, "H79": -0.1, "Sn81": 0.46, "Br83": -0.09}, "gap_eV": {"r²SCAN+rVV10": 1.11, "HSE06-D3(BJ)": 1.63}, "dipole_e_Å": 0.0}, {"state": "the saddle", "is": "a saddle", "lengths_Å": {"H79–Br83": 1.99, "Sn81–Si55": 2.9, "Si55–H79": 1.7, "Sn81–Br83": 2.81}, "angles_deg": {"Si55–H79–Br83": 162, "Sn81–Br83–H79": 46, "H79–Si55–Sn81": 43, "Br83–Sn81–Si55": 79}, "imaginary_wavenumber_per_cm": 606, "stiff_vibrations_per_cm": [2191], "bonded_neighbours_Å": {"Si55": "H79 1.70, Si47 2.36, Si42 2.36, Si54 2.43, Sn81 2.90", "H79": "Si55 1.70, Sn81 2.02", "Sn81": "H79 2.02, Br85 2.48, Br84 2.48, Br82 2.56, Br83 2.81, Si55 2.90", "Br83": "Sn81 2.81"}, "hirshfeld_charges_e": {"Si55": 0.03, "H79": -0.03, "Sn81": 0.42, "Br83": -0.13}, "gap_eV": {"r²SCAN+rVV10": 1.15, "HSE06-D3(BJ)": 1.59}, "dipole_e_Å": -0.47}, {"state": "the path's end", "is": "a minimum", "energy_eV": -0.37, "lengths_Å": {"H79–Br83": 1.44, "Sn81–Si55": 2.59, "Si55–H79": 4.48, "Sn81–Br83": 3.96}, "stiff_vibrations_per_cm": [2185, 2387], "bonded_neighbours_Å": {"Si55": "Si42 2.35, Si47 2.35, Si54 2.41, Sn81 2.59", "H79": "Br83 1.44", "Sn81": "Br84 2.49, Br82 2.50, Br85 2.52, Si55 2.59", "Br83": "H79 1.44"}, "hirshfeld_charges_e": {"Si55": 0.01, "H79": 0.04, "Sn81": 0.36, "Br83": -0.05}, "gap_eV": {"r²SCAN+rVV10": 1.65, "HSE06-D3(BJ)": 2.08}, "dipole_e_Å": -0.4}, {"state": "the surface after the step", "is": "a minimum", "lengths_Å": {"Sn81–Si55": 2.59}, "stiff_vibrations_per_cm": [2172], "bonded_neighbours_Å": {"Si55": "Si47 2.35, Si42 2.35, Si54 2.41, Sn81 2.59", "Sn81": "Br85 2.48, Br82 2.50, Br84 2.50, Si55 2.59"}, "hirshfeld_charges_e": {"Si55": 0.0, "Sn81": 0.36}, "gap_eV": {"r²SCAN+rVV10": 1.66, "HSE06-D3(BJ)": 2.09}, "band_edges_from_the_vacuum_eV": {"r²SCAN+rVV10": {"highest_filled": -5.98, "lowest_empty": -4.32}, "HSE06-D3(BJ)": {"highest_filled": -6.24, "lowest_empty": -4.15}}, "dipole_e_Å": -0.43}, {"state": "the leaving gas", "is": "a molecule of HBr", "lengths_Å": {"H79–Br83": 1.42}, "stiff_vibrations_per_cm": [2650], "bonded_neighbours_Å": {"H79": "Br83 1.42", "Br83": "H79 1.42"}, "hirshfeld_charges_e": {"H79": 0.09, "Br83": -0.09}, "homo_lumo_gap_eV": {"r²SCAN+rVV10": 6.77, "HSE06-D3(BJ)": 7.31}}]}, "structures": {"about": "Positions in Å of the reacting groups and the atoms that hold them, with the vacuum along +z. The slab is periodic in its plane, so two bonded atoms may be printed a cell apart. The minima and saddles are r²SCAN+rVV10's.", "the path's start": "Si42 6.86 9.43 13.72; Si47 9.59 12.16 13.72; Si54 10.37 8.65 14.93; Si55 8.67 10.35 14.91; H79 8.29 10.72 16.30; Sn81 7.36 11.79 18.88; Br82 5.46 10.77 17.70; Br83 9.17 10.16 19.21; Br84 8.18 13.73 17.61; Br85 6.57 12.55 21.07", "the saddle": "Si42 6.83 9.39 13.76; Si47 9.61 12.18 13.73; Si54 10.42 8.57 14.89; Si55 8.72 10.31 14.84; H79 9.41 10.40 16.39; Sn81 7.84 11.01 17.51; Br82 5.39 10.91 16.75; Br83 10.61 10.87 17.90; Br84 7.94 13.45 17.92; Br85 7.56 9.31 19.29", "the path's end": "Si42 6.85 9.41 13.71; Si47 9.60 12.18 13.72; Si54 10.39 8.63 14.94; Si55 8.69 10.33 14.85; H79 10.42 10.09 18.97; Sn81 7.76 10.91 17.20; Br82 5.26 10.87 17.17; Br83 11.54 10.75 18.37; Br84 8.27 13.17 18.10; Br85 8.19 9.20 19.01"}, "notes_on_the_results": {"doubts": ["Another proposed path, which might be lower, came to nothing in DFT. It reacted in another way first."]}, "run_times": ["search for the step's paths with the learned potential PET-MAD and D3(BJ), 2 runs (85 atoms): 2,169 to 2,441 s each on 16 vCPUs (AMD EPYC, Intel Xeon).", "first guesses at the step's saddles with the learned potential PET-MAD and D3(BJ), 2 runs (85 atoms): 313 to 552 s each on 16 vCPUs (AMD EPYC).", "searches for saddles and their ends with a learned potential, and not DFT, 4 runs (85 atoms): 4 to 155 s each on one shared H100.", "relaxations with a learned potential, and not DFT, 3 runs (83 to 85 atoms): 12 to 24 s each on one shared H100.", "checks of the proposed structures with the learned potential PET-MAD and D3(BJ), 3 runs (85 atoms): 17 to 21 s each on 8 vCPUs (AMD EPYC, Intel Xeon).", "search for the lowest product with the learned potential PET-MAD and D3(BJ) (85 atoms): 194 s on 16 vCPUs (AMD EPYC).", "single points of a molecule or a capped cluster in HSE06-D3(BJ), ωB97M-V, r²SCAN+rVV10, in a triple-zeta basis, in PySCF, 2 runs (5 to 14 atoms): 61 to 63 s each on 8 vCPUs (AMD EPYC, Intel Xeon)."]}